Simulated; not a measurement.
{"property": "core-level binding energies and their shifts (XPS)", "surface": "Si(111), with one OH on each top Si atom", "species": "HBr (hydrogen bromide), after a reaction on the surface. It is split into Br (with no bond to the surface) and H (bonded to the surface's O). Within the adsorbate 1 Br–H bond opened.", "structure_from": "r²SCAN+rVV10 in our DFT code relaxed it, after a search with a learned potential. That search was for the whole adsorbate and met this product on the way, so other products may lie lower, and the barrier to it wasn't calculated. In that functional it lies at -0.64 eV from the clean slab and the free adsorbate.", "series": ["Core levels of the products of the adsorption of the hydrogen halides on Si(111), with one OH on each top Si atom, changing the halogen", "Core levels of the products of the adsorption of HBr on Si(111), changing how the surface is ended"], "slab": "The slab was cut from the bulk crystal, with 3 bilayers and an H-capped back. The lowest bilayer and its H are held. The best arrangements from annealing with the learned potential PET-MAD-S were at most 0.01 eV lower in DFT. Here its cell has 54 Si, 19 H, 9 O and Br in all, on 1.15 nm², which makes 0.87 of the added species per nm². The full, ordered layer is an idealised ending.", "definition": "A binding energy is the energy that takes one electron out of that atom's core shell, with the other electrons relaxed and the nuclei held, as in the main line of an X-ray photoelectron spectrum (XPS). It counts from the clean face's vacuum level, with the substrate's own lines held where they are on the clean face, as spectra are aligned in practice. A measured spectrum counts from the sample's Fermi level, and so lies several eV lower, so it's the distances between the lines here, the substrate's included, that compare with one. A shift is this line less the other, so that a positive one is a higher binding energy. Its initial-state part is the change in the depth of the shell's Kohn–Sham level without a hole, and its final-state part is the rest, which is negative where the hole is better screened. Satellites, multiplets and vibrations are left out.", "method": "Plane-wave PAW DFT in VASP 6.6.1, in r²SCAN, HSE06 and PBEsol, all on that one structure, with a cutoff of 450 eV, real-space projectors, Gaussian smearing of 0.05 eV, a shifted 2×2 mesh, and the Coulomb kernel cut off across the vacuum. The PAW files are Si_GW, H, O and Br_GW. Each energy is the difference of two self-consistent total energies, with and without the hole (ΔSCF). The hole is spherical and has no spin, and the rest of the core is frozen. The runs have no spin. The electron leaves the slab. Our own classical correction turns the thin slab, with a hole in every cell, into a thick solid with one hole. It treats the hole as a charge in a layered dielectric (after Komsa and Pasquarello, Phys. Rev. Lett. 110, 095505, 2013), whose permittivity is the slab's own answer to a field in r²SCAN. With a hole the bands' fillings are held, with few or no empty bands, so VASP's warnings of too few bands and of their order are expected. The energy is minimised until a step gains under 3 meV, or for at most 16 steps (twice, if those still gain over 30), in PBEsol from the ground state's orbitals, and then in each other functional from the last one's. That aims at the state which grows out of the ground state, though where the hole pulls an empty level down, electrons can drift into it. HSE06 took one point of that mesh, plus r²SCAN's change from there to the whole mesh. Charges are Bader's, from critic2, and count the hole's own. They're only a rough guide to a shift, since a hole makes its atom's basin swell, and the border between two atoms of one element moves easily. So a species' gain of Bader electrons overstates what the hole draws from the slab, most of all where its atom is bonded to the surface. A bond here is a distance within about 0.4 Å of the sum of two covalent radii.", "scale": "The calculation gives only differences, so each functional is made to match one measured line of each element, which no shift depends on: Br 3d5/2 at 77.36 eV in HBr gas (as given by Beach, 1985); O 1s at 539.9 eV in H2O gas (as given by Ozaki et al., 2016); Si 2p3/2 at 107.1 eV in SiH4 gas (our estimate from the 107.3 eV that Ozaki et al., 2016 give for Si 2p, which we take for the doublet's centre).", "known_errors": "Our lab check was on bare and ended faces of Si, Ge, diamond and SiC, small organic molecules on Si and Ge, and bare III–V faces. r²SCAN missed 31 measured shifts between two lines of one element in one sample by 0.12 eV on average, or 25% of their mean size (HSE06 by 0.12 eV and PBEsol by 0.14 eV), and by 0.6 at most, and had the right sign in 24 of the 25 of 0.2 eV or more. It missed 6 distances between lines of unlike elements by 0.17 eV on average, or 0.06% (HSE06 by 0.16 eV and PBEsol by 0.24 eV), and by 0.3 at most. In a change of those from one species or surface to another it missed by 0.23 eV, or 25% of the changes' mean size. That met our own marks. It had no case like this one, with such a species on this sort of substrate, so these values' errors may be larger. On the molecules by which we chose the PAW files, r²SCAN's shifts differed on average from those of all-electron PySCF, whose whole core relaxes, by 0.08 eV for Br (3%; 4 molecules; 0.01 eV in the final-state part alone), 0.03 eV for O (2%; 8 molecules; 0.05 eV in the final-state part alone) and 0.18 eV for Si (7%; 6 molecules; 0.11 eV in the final-state part alone). In tests on a few insulators and semiconductors, a line moved by 0.03 eV on average and 0.16 at most with the holes twice as far apart, at the same coverage (21 holes, in PBEsol); by 0.03 eV on average and 0.10 at most with a thicker slab (9 holes, in PBEsol); by 0.01 eV on average and 0.08 at most with a finer k-mesh (15 holes, in PBEsol); by 0.03 eV on average and 0.13 at most with a cutoff of 600 eV and exact projectors (9 holes, in r²SCAN). No shift of a surface species from a free molecule was checked against measurements, and such a one also has the error of the face's vacuum level. The lines are for this coverage, and include the field of the species in the other cells. In three PBEsol tests outside metals, a quarter of the coverage moved a line by 0.14 to 0.37 eV, or 14 to 27% of the species' change to the vacuum level. A line also depends on its structure: bonds 0.02 Å shorter moved one molecule's Hf 4f by 0.22 eV.", "substrate": {"about": "Its own lines are of a hole on one atom near the clean slab's middle, which is only 5 Å under its outermost atoms, moved by their initial-state shifts to the mean of that element's atoms there.", "binding_energy_eV": {"Si 2p3/2": {"r²SCAN": 103.62, "HSE06": 103.79, "PBEsol": 103.75}}, "electronic_permittivity_in_the_slab's_middle_in_r²SCAN": 11.0, "change_of_the_vacuum_level_from_the_clean_face's_in_r²SCAN_eV": 0.82}, "lines": [{"line": "Br 3d5/2", "atom": "Br1", "which_is": "Br (which has no bond to the surface)", "atoms_like_it_with_itself": 1, "hydrogen_bonds": ["accepted from O, 2.26 Å from the H", "accepted from O, 2.25 Å from the H", "accepted from O, 1.86 Å from the H"], "height_over_the_clean_face's_outermost_heavy_atom_ang": 1.7, "binding_energy_eV": {"r²SCAN": 72.89, "HSE06": 72.85, "PBEsol": 72.96}, "shifts": [{"from": "free HBr's Br bonded to H", "eV": {"r²SCAN": -4.47, "HSE06": -4.51, "PBEsol": -4.4}, "initial-state_part_in_r²SCAN_eV": -2.07, "final-state_part_in_r²SCAN_eV": -2.4}], "in_r²SCAN": {"bader_charge_without_and_with_the_hole_e": [-0.65, 0.11], "species'_gain_of_bader_electrons_with_the_hole": 0.24, "correction_for_the_hole's_images_already_included_eV": 3.02}}, {"line": "O 1s", "atom": "O2", "which_is": "surface O bonded to 2 H and Si", "atoms_like_it_with_itself": 1, "bond_lengths_ang": {"H": [0.99, 1.08], "Si": [1.78]}, "hydrogen_bonds": ["donated to O, 1.95 Å from the H", "donated to Br, 1.86 Å from the H"], "height_over_the_clean_face's_outermost_heavy_atom_ang": -0.1, "binding_energy_eV": {"r²SCAN": 538.23, "HSE06": 538.23, "PBEsol": 538.09}, "in_r²SCAN": {"bader_charge_without_and_with_the_hole_e": [-1.46, -0.92], "correction_for_the_hole's_images_already_included_eV": 2.66}}], "agreement_of_the_functionals": {"shifts_whose_sign_they_agree_on": 1, "shifts_whose_sign_they_disagree_on": 0, "their_mean_span": "0.11 eV, or 2% of the shifts' mean size"}, "clean_face's_top_atoms'_binding_energies_in_r²SCAN_eV": ["O bonded to H and Si, 0.0 Å deep: 536.43"], "structure": {"about": "In Å, with z along the outward normal. The atoms with lines are numbered, and the rest of the species and the slab's nearest atoms follow.", "cell_ang": [[11.531, 0.0, 0.0], [-5.766, 9.986, 0.0], [0.0, 0.0, 22.0]], "atoms": ["Br1 0.00 0.00 0.00", "O2 1.94 1.30 -1.77", "H 2.30 2.19 -1.54", "H 1.24 0.91 -1.05", "Si 1.63 1.02 -3.50", "H -1.82 0.73 -1.11", "H -0.22 -1.96 -1.10", "O 3.26 3.87 -1.78", "Si 3.56 2.05 -4.28", "O -0.33 -2.73 -1.69", "O -2.58 0.95 -1.70", "Si -0.39 2.08 -4.09", "Si 1.58 -1.28 -4.05", "O 5.39 0.88 -1.73", "H 3.05 4.62 -1.21"]}, "run_times": ["the ground state of a slab in VASP, in PBEsol and then r²SCAN, with its answer to a field (83 atoms): 525 s on 16 vCPUs (AMD EPYC).", "the ground state of a slab in VASP, in PBEsol and then r²SCAN and then HSE06 (83 atoms): 593 s on 16 vCPUs (AMD EPYC).", "a core hole of a slab in VASP, in PBEsol and then r²SCAN, 2 runs (83 atoms): 268 to 323 s each on 16 vCPUs (AMD EPYC, Intel Xeon).", "a core hole of a slab in VASP, in PBEsol and then r²SCAN and then HSE06, 2 runs (83 atoms): 307 to 519 s each on 16 vCPUs (AMD EPYC, Intel Xeon)."]}